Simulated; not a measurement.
{"material": "amorphous Ge₃₅Sb₆Te₅₉", "family": "selector and phase-change alloys", "design": {"base": "Te", "second": "Sb", "second_percent": 6, "third": "Ge", "third_percent": 35, "fourth": null, "fourth_percent": 0}, "nominal_atomic_percent": {"Ge": 35.0, "Sb": 6.0, "Te": 59.0}, "method": "One cell of this glass, which learned potentials quenched from the melt and DFT then relaxed. One cell's values scatter about the glass's. The melts were cooled under a load, which was chosen to bring six trial glasses near their measured densities. So fast a quench leaves more disorder than a real glass has, and the composition may really crystallise or unmix. VASP then calculated the cells in r²SCAN+rVV10 at one k-point, without spin. A cell counts as relaxed if no force is over 0.15 eV/Å. A learned potential proposes how the ions follow a strain or a field, and directions in which it slides are pinned. That can leave one cell's modulus a fifth too high. The moduli are Voigt's averages, an upper bound. Neighbours are counted within 0.4 Å of the sum of their covalent radii but not across four-membered rings, and their means are over the atoms. The mean bond length averages each kind of bond's median. The formation energy is from the elements' crystals and molecules, whose runs had their own cutoff and k-meshes, with no correction. The electrons' responses are plain r²SCAN's. The spectrum is of independent electrons on a finer mesh, with the empty bands raised by HSE06's shift. Tauc's line is fitted where α is 100,000 to 400,000 per cm. The index is at 1550 nm, from that spectrum alone. The index leaves out the defects' absorption, below the Tauc gap or under 0.25 eV in r²SCAN. A nearly gapless cell's index can be a fifth from the others'.", "check_against_measurements": {"summary": "Against measurements on chalcogenide films and glasses, this method's mean error, and its root-mean-square error in a change, were: density 3% low and 4% (32 cases, and 1 with no value); Young's modulus 14% low and 20% (32 cases); index 7% high and 11% (18 cases); dielectric constant κ 4% high and 24% (8 cases, and 2 with no value); Tauc gap 22% low and 29% (27 cases). Over amorphous materials of all sorts, they were 1% high and 2% for 50 bond lengths, and 1% high and 13% for 53 coordination numbers. Between like materials the Tauc gap did no better than predicting no change. There were too few cases to judge dielectric constant κ. No formation energy or thermal conductivity was compared.", "properties": {"density": {"bar": "met", "least_change_taken_as_resolved": "10%"}, "Young's modulus": {"bar": "missed, with an error in a change of 20%, against a bar of 13% and 44% for predicting no change", "least_change_taken_as_resolved": "22%"}, "refractive index": {"bar": "missed, with an error in a change of 11%, against a bar of 3.5% and 22% for predicting no change", "least_change_taken_as_resolved": "13%"}, "mean bond length": {"bar": "missed, with an error in a change of 2.7% among films, against a bar of 2% and 22% for predicting no change", "least_change_taken_as_resolved": "4%"}, "mean coordination number": {"bar": "missed, with an error in a change of 13% (15% among films), against a bar of 10% and 69% for predicting no change", "least_change_taken_as_resolved": "17%"}}, "failed": {"Tauc gap, between like materials": "an error in a change of 29%, against a bar of 9% and 24% for predicting no change"}}, "atoms_in_the_cell": {"Ge": 35, "Sb": 6, "Te": 59}, "density_g_per_cm3": 5.553, "youngs_modulus_gpa": 25.039, "mean_coordination": 2.72, "mean_bond_length_angstrom": 2.738, "formation_energy_ev_per_atom": 0.049, "bulk_modulus_gpa": 20.74, "shear_modulus_gpa": 9.639, "failures": [], "structure_from_the_learned_potential": {"cubic_cell_side_angstrom": 14.598, "positions_angstrom": {"Ge": [[3.366, 14.525, 5.537], [14.0, 13.917, 7.47], [6.004, 1.158, 3.462], [11.926, 7.868, 9.224], [2.241, 6.307, 12.522], [7.351, 8.674, 14.241], [3.133, 14.065, 1.993], [10.685, 7.507, 5.839], [4.126, 5.965, 14.127], [6.503, 0.528, 7.429], [1.464, 5.27, 2.649], [9.568, 2.739, 0.926], [10.994, 0.493, 11.984], [5.757, 9.191, 10.737], [2.408, 0.176, 12.156], [12.628, 12.036, 10.178], [13.952, 8.739, 4.502], [13.972, 4.548, 10.161], [11.248, 1.383, 4.759], [5.132, 5.375, 1.933], [0.77, 12.524, 14.377], [9.597, 9.966, 11.322], [6.946, 7.921, 8.538], [11.908, 14.423, 0.942], [7.309, 9.539, 5.038], [3.569, 7.938, 3.935], [9.818, 11.975, 6.608], [13.261, 6.924, 13.748], [2.679, 7.08, 10.205], [9.468, 3.834, 11.908], [13.324, 10.627, 0.308], [6.262, 3.251, 9.333], [5.758, 2.381, 14.28], [4.15, 3.413, 10.787], [12.425, 5.477, 3.165]], "Sb": [[2.198, 5.714, 6.826], [10.054, 1.385, 7.664], [8.553, 12.234, 12.279], [9.043, 4.069, 6.864], [3.532, 11.351, 6.722], [4.649, 11.813, 13.69]], "Te": [[13.822, 4.968, 0.963], [11.537, 8.578, 0.151], [9.621, 5.402, 14.564], [14.044, 13.647, 2.281], [2.065, 7.763, 1.839], [6.965, 3.385, 2.263], [9.412, 9.206, 8.831], [5.599, 9.334, 3.057], [4.765, 12.6, 4.449], [4.11, 14.365, 8.085], [12.161, 1.995, 14.169], [1.015, 4.059, 12.251], [0.715, 0.787, 10.236], [9.99, 0.063, 2.649], [3.398, 1.955, 3.892], [4.435, 5.928, 8.623], [10.383, 13.111, 9.562], [14.32, 6.01, 4.949], [1.513, 0.672, 14.573], [5.834, 4.832, 12.405], [7.859, 11.118, 0.292], [3.213, 9.581, 9.929], [4.85, 0.94, 11.85], [8.02, 7.102, 5.759], [12.247, 9.819, 11.485], [9.181, 10.931, 4.024], [0.745, 8.37, 13.107], [8.581, 7.75, 12.171], [11.499, 12.391, 13.913], [11.347, 2.532, 10.282], [0.36, 6.897, 8.992], [8.298, 1.605, 13.197], [2.728, 11.366, 1.253], [2.206, 8.928, 5.928], [12.059, 5.877, 11.628], [10.385, 3.999, 3.673], [12.786, 11.254, 2.848], [7.778, 0.964, 9.659], [6.321, 10.438, 7.298], [11.517, 5.552, 7.373], [13.882, 1.938, 4.325], [1.948, 2.974, 7.564], [8.227, 4.998, 9.476], [3.188, 3.688, 0.807], [8.309, 14.254, 5.784], [12.268, 9.446, 6.736], [5.984, 2.99, 6.674], [13.869, 2.763, 6.999], [7.857, 6.962, 1.567], [2.377, 12.166, 11.916], [11.328, 7.876, 3.278], [6.172, 11.858, 10.806], [12.029, 13.279, 5.664], [13.554, 13.871, 11.901], [5.645, 14.426, 1.057], [14.459, 11.438, 8.506], [4.828, 8.852, 13.344], [1.156, 13.142, 5.524], [4.332, 5.56, 4.651]]}}, "structure_relaxed_by_dft": {"cubic_cell_side_angstrom": 14.782, "positions_angstrom": {"Ge": [[3.292, 14.743, 5.721], [14.018, 14.163, 7.67], [6.032, 1.138, 3.754], [11.817, 7.908, 9.176], [2.381, 6.376, 12.743], [7.497, 8.716, 14.256], [3.152, 14.117, 2.189], [10.84, 7.598, 5.745], [4.216, 6.156, 14.497], [6.598, 0.62, 7.518], [1.622, 5.379, 2.687], [9.818, 2.763, 1.195], [11.139, 0.672, 12.17], [5.784, 9.329, 10.737], [2.55, 0.144, 12.317], [12.776, 12.232, 10.399], [14.022, 8.877, 4.547], [14.265, 4.469, 10.348], [11.486, 1.227, 4.91], [5.328, 5.331, 2.123], [0.785, 12.789, 14.514], [9.704, 10.066, 11.322], [7.095, 7.847, 8.467], [12.093, 14.633, 0.895], [7.363, 9.705, 5.069], [3.648, 8.095, 3.9], [9.778, 12.309, 6.707], [13.499, 6.984, 13.879], [2.716, 7.184, 10.415], [8.571, 3.731, 12.504], [13.482, 10.785, 0.024], [6.398, 3.474, 9.435], [5.84, 2.044, 0.043], [4.315, 3.359, 10.988], [12.695, 5.713, 3.019]], "Sb": [[2.149, 5.793, 7.038], [10.264, 1.568, 8.014], [8.66, 12.375, 12.232], [9.143, 4.059, 6.862], [3.435, 11.479, 6.836], [4.671, 11.946, 13.832]], "Te": [[14.195, 5.091, 0.887], [11.74, 8.656, 0.069], [9.796, 5.305, 14.529], [14.249, 13.783, 2.215], [2.166, 7.89, 1.774], [7.131, 3.311, 2.52], [9.439, 9.404, 8.794], [5.737, 9.431, 3.017], [4.601, 12.766, 4.543], [4.243, 14.553, 8.225], [12.275, 2.12, 14.386], [1.308, 4.069, 12.331], [0.831, 0.805, 10.423], [10.23, 0.104, 2.693], [3.431, 1.992, 4.063], [4.42, 5.95, 8.801], [10.547, 13.319, 9.728], [14.515, 6.177, 4.895], [1.689, 0.63, 14.766], [5.909, 4.952, 12.568], [8.127, 11.124, 0.103], [3.179, 9.7, 10.028], [5.03, 0.883, 12.159], [8.109, 7.269, 5.824], [12.35, 9.91, 11.542], [9.387, 11.023, 4.219], [0.754, 8.434, 13.187], [8.732, 7.827, 12.165], [11.591, 12.658, 13.975], [11.237, 2.792, 10.504], [0.372, 6.873, 9.282], [8.353, 1.383, 13.862], [2.755, 11.534, 1.207], [2.164, 9.125, 5.822], [12.338, 5.593, 11.99], [10.769, 4.164, 3.658], [13.004, 11.34, 2.612], [7.951, 1.109, 9.72], [6.267, 10.552, 7.285], [11.606, 5.654, 7.336], [14.084, 1.884, 4.334], [1.828, 3.025, 7.676], [8.386, 5.246, 9.327], [3.32, 3.824, 0.925], [8.412, 14.619, 5.831], [12.396, 9.5, 6.853], [6.04, 3.098, 6.804], [13.961, 2.877, 6.959], [8.049, 6.876, 1.321], [2.439, 12.312, 12.043], [11.465, 8.066, 3.148], [6.193, 12.027, 10.882], [12.151, 13.379, 5.731], [13.718, 14.138, 12.079], [5.753, 14.379, 1.415], [14.587, 11.686, 8.677], [4.937, 8.976, 13.401], [1.06, 13.387, 5.741], [4.188, 5.657, 4.68]]}}, "run_times": ["melt and quench on a learned NEP in LAMMPS, and an anneal on PET-MAD-S 1.6, 6 runs (100 atoms): 1,448 to 1,961 s each on 4 vCPUs (AMD EPYC).", "r²SCAN+rVV10 relaxation in VASP, 6 runs (100 atoms): 581 to 2,192 s each on 16 vCPUs (AMD EPYC, Intel Xeon).", "r²SCAN response to a field in VASP, with no result, 3 runs: 108 to 142 s each on 16 vCPUs (AMD EPYC, Intel Xeon).", "r²SCAN+rVV10 elastic constants in VASP, 6 runs (100 atoms): 689 to 1,917 s each on 16 vCPUs (AMD EPYC, Intel Xeon).", "HSE06 levels in VASP, 4 runs (100 atoms): 178 to 356 s each on 16 vCPUs (AMD EPYC).", "r²SCAN optical spectrum in VASP, 4 runs (100 atoms): 673 to 892 s each on 16 vCPUs (AMD EPYC).", "r²SCAN response to a field in VASP (100 atoms): 4,332 s on 16 vCPUs (AMD EPYC).", "r²SCAN+rVV10 force constants in VASP (100 atoms): 734 s on 16 vCPUs (Intel Xeon)."]}